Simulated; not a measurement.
{"property": "capture of carriers at a defect's level", "host": "4H-SiC", "formula": "SiC", "space_group": "P6_3mc", "defect": "Si on a site of C next to an interstitial O", "symbol": "Si_C–O_i", "level": "(+3/+2)", "lies_on": "the quasi-cubic site of C", "series": ["Capture at the levels of Si_C–O_i in 4H-SiC", "Capture at the (+3/+2) level of Si_C in 4H-SiC, alone and with a neighbouring defect", "Capture at the (+3/+2) level of O_i in 4H-SiC, alone and with a neighbouring defect"], "method": "Every value is calculated by DFT, and not measured, in our plane-wave PAW DFT code. Each is under its method's name: the screened hybrid HSE06; DD-r²SCAN, which is r²SCAN with a share of 1/ε∞ = 0.151 of unscreened exact exchange; the middle-range hybrid HISS; or plain r²SCAN, whose gap is too narrow. The cell has 160 sites, on r²SCAN's lattice, with a shifted 2×2×2 k-mesh and smooth cutoffs centred on 510 eV (HSE06 and HISS) and 540 eV (DD-r²SCAN and r²SCAN). Each charge's start came from a search of many sites, shapes and spins in r²SCAN and HSE06, on an earlier build. HSE06 relaxed those starts. To find two states that a downhill path joins, one charge's structure is then given the other charge and relaxed. Each method relaxed both states at those spins, and followed each along the line through the minima, with closed shells kept unpolarised. Lower electronic states were searched for at both minima's structures, and not at the other points. The points take a looser SCF tolerance than the default, which moved a test's energy by under 0.2 meV. Where the carrier leaves its orbital on the defect, the difference of the two curves is extended as a straight line. Levels have Kumagai and Oba's correction (Phys. Rev. B 89, 195205), and count from that method's own band edges. The ions beyond the cell are added, as a second vibration that a point charge displaces, to the relaxation energies, Huang–Rhys factors, light, barriers and cross-sections. Cross-sections follow Alkauskas, Yan and Van de Walle (Phys. Rev. B 90, 075202), on each method's anharmonic curves. All take HSE06's electron–phonon coupling with the bands within 26 meV of the edge, uncorrected for the cell's charge, and a point charge's Sommerfeld factor at HSE06's harmonic mean mass. That analysis is by our own code. There is no spin–orbit coupling, dispersion term, vibrational entropy or narrowing of the gap by vibrations.", "lab_check": {"result": "This kind missed most of the marks that were set before it was compared with measurements. Only its levels passed. The figures are HSE06's, mostly for Si, Ge and GaN, and no gate oxide or silicon nitride was checked.", "levels": "Passed in HSE06 and DD-r²SCAN, and missed in the other two. 55 of 57 were found, and missed by 0.13 eV on average (10% of the gap), and by up to 0.67. DD-r²SCAN's missed by 0.13, HISS's by 0.18 and r²SCAN's by 0.28. Differences within a host missed by 0.14 eV, which is 90% of their mean size, though those over 0.2 eV had the right sign in 93% of pairs. The only three in oxides (Ga₂O₃ and ZnO) were all about 0.4 eV too shallow (34 to 71% of their depth). HSE06's gaps of GaN and AlN are 8% too narrow, and the other hybrids' 5 to 16% too wide. Oxides' gaps may be further off.", "relaxation_energies": "Missed. 20 were too large by 0.17 eV on average (53% of the measured mean), as an offset and not a factor, and the other hybrids' were larger still. In GaN about 0.07 eV of that comes from how the measured ones are defined. Changes within a host were good to 28%, and those over 0.1 eV had the right sign in 96% of pairs. Ten phonon energies were 37% too low, largely as they leave out the ions beyond the cell.", "light": "Missed. All 16 energies were too low, by 0.45 eV on average (17%; DD-r²SCAN's missed by 12% and HISS's by 11%) and by up to 1.3 in ZnO, though changes over 0.2 eV within a host all had the right sign. Ten widths in GaN were within 11% on average, but their order was unreliable.", "cross_sections": "Missed badly. 30 of 44 got a value. The 16 that release under three times their relaxation energy were off by a median factor of 10, and by up to 10⁵. The other 14 were off by a median factor of about 6,000, and by up to 10¹⁰ or more, nearly all too low, as were all 7 at attractive centres.", "barriers": "Missed. The cross-sections' own had a value for only 11, which missed by 0.02 eV on average, or as much as their size. Of the 16 classical barriers on the curves, 8 were under 0.1 eV, and the rest were 0.12 to 2.3 eV. So a high barrier or a small cross-section here doesn't show that the real capture is slow."}, "known_error": "A random sample, of 69 levels of 25 defects, was repeated in HSE06 in a cell about twice as large, at one k-point. In gaps over 2 eV the levels moved by 0.3% of the gap on average, the relaxation energies by 1.5% of their mean and the barriers by 5% of theirs. In narrower gaps those were 1.3%, 7% and 27%, the last mostly in a few cases. Cross-sections typically moved under twofold, but at worst by over 10⁵ (in Ge). By the later, fuller set of those repeats, about one in nine distances between the minima, and one in seven Huang–Rhys factors, moved by 10% or more. Searching 26 crossings in all coordinates changed their barriers by about 20% of their mean, and lowered 5 by over 0.1 eV. In a small cell, VASP's HSE06 repeated 172 sums of the two relaxation energies to 0.3% of their mean in the wider gaps, and to 0.5% in the narrower. In one more it ended in another electronic state, and was 55% higher. A barrier that rests on an extended curve is rough. Searching 61 defects again, with three times the random moves, found a lower state at 7 of their 183 stable charges (4%).", "definitions": "Q is the mass-weighted distance along the straight line from the higher charge's minimum (x = 0) to the lower's (x = 1). A charge's relaxation energy is its energy at the other's structure above its own minimum. Its phonon energy is from the cell's curvature along Q about that minimum, and its Huang–Rhys factor counts the phonons in its relaxation. A barrier on the curves is the least classical energy at which the two states meet, with the carrier at its band's edge. Tunnelling or a crossing off the line can make a real activation energy far lower, and a repulsive centre's field adds to it. Marcus's is (released − λ)²/4λ, for the mean relaxation energy λ, where the two are within twofold. A capture is inverted if it releases more than the final charge's relaxation energy. Light's energies are vertical ones, between the level and that band's edge. They're given where they lie in the gap and both charges keep the carrier on the defect, and don't show that it glows. A width is at half height, for a Gaussian. It takes one vibration along the line for all those in the cell, and so is narrower than they would give wherever soft and stiff ones both take part. A cross-section is for direct capture by many phonons alone, into one final structure, and is the coefficient over √(3kT/m), with the density-of-states mass. It leaves out capture through excited or hydrogen-like states, other vibrations, Auger capture and light, so a real one can be far larger. The carrier is taken to be in its band, though many oxides trap holes by themselves. A host's atom between the sites, with an empty site beside it, has sometimes just swung aside by about 1 Å, with its bonds whole. A small v is a vacancy.", "notes_with_values_in_HSE06_unless_they_name_another_method": ["Some of these results are doubtful; see the notes after them."], "band_gap_eV": {"HSE06": 3.14, "DD-r²SCAN": 3.5, "HISS": 3.68, "r²SCAN": 2.61}, "level_above_valence_band_eV": {"HSE06": 0.09, "DD-r²SCAN": 0.26, "HISS": 0.25, "r²SCAN": -0.15}, "distance_between_the_minima_u½Å": {"HSE06": 1.38, "DD-r²SCAN": 1.43, "HISS": 1.38, "r²SCAN": 1.38}, "longest_move_of_an_atom_Å": {"HSE06": 0.18, "DD-r²SCAN": 0.19, "HISS": 0.18, "r²SCAN": 0.19}, "part_of_each_relaxation_energy_from_ions_beyond_the_cell_eV": 0.09, "states": [{"charge": 3, "net_spin_μB": 1, "structure_in_HSE06": "One Si lies between the sites, with 1 O at 1.70 Å, 3 C at 1.95 to 2.39 Å and 3 Si at 2.20 to 2.39 Å. One O lies 0.86 Å from a 4-fold site of C, with 3 Si at 1.70 to 1.76 Å. Those two atoms are 1.70 Å apart.", "relaxation_energy_eV": {"HSE06": 0.49, "DD-r²SCAN": 0.5, "HISS": 0.55, "r²SCAN": 0.43}, "phonon_energy_meV": {"HSE06": 43, "DD-r²SCAN": 42, "HISS": 46, "r²SCAN": 40}, "Huang_Rhys_factor": {"HSE06": 10.0, "DD-r²SCAN": 10.0, "HISS": 11.0, "r²SCAN": 9.3}}, {"charge": 2, "net_spin_μB": 0, "structure_in_HSE06": "One Si lies 0.91 Å from a 4-fold site of C, with 1 O at 1.67 Å, 3 C at 2.05 to 2.57 Å and 3 Si at 2.14 to 2.36 Å. One O lies 0.99 Å from a 4-fold site of C, with 3 Si at 1.67 to 1.76 Å. Those two atoms are 1.67 Å apart.", "relaxation_energy_eV": {"HSE06": 0.54, "DD-r²SCAN": 0.56, "HISS": 0.6, "r²SCAN": 0.51}, "phonon_energy_meV": {"HSE06": 45, "DD-r²SCAN": 44, "HISS": 47, "r²SCAN": 43}, "Huang_Rhys_factor": {"HSE06": 11.0, "DD-r²SCAN": 11.0, "HISS": 12.0, "r²SCAN": 10.0}}], "electron_capture": {"reaction": "Si_C–O_i(+3) + e⁻ → Si_C–O_i(+2)", "centre": "attractive", "energy_released_eV": {"HSE06": 3.05, "DD-r²SCAN": 3.25, "HISS": 3.43, "r²SCAN": 2.76}, "barrier_rests_on_an_extended_curve_in": "HSE06, DD-r²SCAN and r²SCAN", "barrier_on_the_curves_eV": {"HSE06": "over 2.5", "DD-r²SCAN": "over 2.5", "HISS": "over 2.5", "r²SCAN": "over 2.5"}, "Marcus's_barrier_eV": {"HSE06": "over 2.5", "DD-r²SCAN": "over 2.5", "HISS": "over 2.5", "r²SCAN": "over 2.5"}, "emitted_light_eV": {"HSE06": 2.51, "DD-r²SCAN": 2.68, "HISS": 2.83, "r²SCAN": 2.25}, "its_width_at_0_K_eV": {"HSE06": 0.42, "DD-r²SCAN": 0.42, "HISS": 0.44, "r²SCAN": 0.4}, "doubts_on_the_cross_section": "In HSE06 the capture releases over three times its relaxation energy, where one vibration gives far too little, and other routes usually take over. An attractive centre often captures much faster through its hydrogen-like states.", "direct_multiphonon_cross_section_at_300_K_cm²": {"HSE06": "under 1e-24", "DD-r²SCAN": "under 1e-24", "HISS": "under 1e-24", "r²SCAN": "under 1e-24"}, "in_HSE06": {"coupling_eV_per_u½Å": 0.013, "coupling_taken_at": "Si_C–O_i(+2)", "Sommerfeld_factor_at_300_K": 28.0}}, "hole_capture": {"reaction": "Si_C–O_i(+2) + h⁺ → Si_C–O_i(+3)", "centre": "repulsive", "energy_released_eV": {"HSE06": 0.09, "DD-r²SCAN": 0.26, "HISS": 0.25, "r²SCAN": -0.15}, "barrier_on_the_curves_eV": {"HSE06": 0.09, "DD-r²SCAN": 0.03, "HISS": 0.04}, "Marcus's_barrier_eV": {"HSE06": 0.09, "DD-r²SCAN": 0.04, "HISS": 0.04, "r²SCAN": 0.2}, "absorbed_light_that_frees_the_carrier_eV": {"HSE06": 0.63, "DD-r²SCAN": 0.82, "HISS": 0.85, "r²SCAN": 0.35}, "doubts_on_the_cross_section": "A point charge overstates the repulsion of so heavy or weakly screened a carrier.", "direct_multiphonon_cross_section_at_300_K_cm²": {"HSE06": 4.9e-21, "DD-r²SCAN": 5.3e-20, "HISS": 3.2e-20, "r²SCAN": 1.5e-23}, "its_range_among_the_hybrids_in_decades": 1.0, "in_HSE06": {"coupling_eV_per_u½Å": 0.034, "coupling_taken_at": "Si_C–O_i(+3)", "Sommerfeld_factor_at_300_K": 2.2e-05, "coefficient_at_300_K_cm³_per_s": 4.5e-14, "cross_section_cm²": {"150 K": 7.3e-23, "450 K": 3.8e-20}, "its_activation_energy_near_300_K_eV": 0.14}}, "agreement_between_methods": {"the_level_lies": {"in the gap's lower half": "HSE06, DD-r²SCAN and HISS", "outside the gap": "r²SCAN"}, "the_lower_barrier_on_the_curves_is": {"the hole's": "HSE06, DD-r²SCAN, HISS and r²SCAN"}, "the_electron's_capture_is": {"inverted": "HSE06, DD-r²SCAN, HISS and r²SCAN"}, "the_hole's_capture_is": {"not inverted": "HSE06, DD-r²SCAN, HISS and r²SCAN"}, "range_of_λ_among_the_hybrids_as_percent_of_its_mean": 11}, "atoms_in_HSE06": {"orbital_that_takes_the_carrier": "By Löwdin's projections at x = 0.5 and one k-point, which can make like atoms differ, it has 22% on Si1 (mostly p), 12% on Si5 (mostly p), 12% on Si4 (mostly p), 8% on C2 (mostly p), 8% on C3 (mostly p) and 6% on O1 (mostly p), and 6% on the half of the atoms that is furthest from the defect.", "bonds_and_near_distances_that_change_most_Å_from_+3_to_+2": ["C1–Si1 1.952 → 2.046", "Si5–Si1 2.202 → 2.143", "Si4–Si1 2.202 → 2.144", "Si6–C2 1.880 → 1.837", "Si7–C3 1.879 → 1.838", "Si5–C4 1.821 → 1.854"], "columns": "atom | place at x = 0, in Å from the defect's middle | move to x = 1, in Å | moments at x = 0 and 1, in μB", "nearest_atoms": ["Si1 | 0.73 0.42 0.12 | -0.15 -0.09 0.05 | 0.19 0.00", "O1 | -0.73 -0.42 -0.12 | -0.11 -0.07 -0.05 | 0.08 0.00", "Si2 | -1.88 -1.09 1.01 | -0.04 -0.02 0.00 | 0.00 0.00", "Si3 | -0.44 -0.26 -1.85 | 0.00 0.00 -0.02 | 0.01 0.00", "C1 | 1.23 0.71 -1.74 | -0.01 0.00 0.01 | 0.00 0.00", "Si4 | 1.71 -1.18 1.27 | 0.00 0.02 -0.05 | 0.12 0.00", "Si5 | -0.17 2.07 1.27 | 0.02 -0.01 -0.05 | 0.13 0.00", "C2 | 1.44 2.67 0.48 | 0.02 0.05 0.01 | 0.07 0.00", "C3 | 3.04 -0.09 0.48 | 0.05 0.00 0.01 | 0.07 0.00", "C4 | -0.17 1.72 3.05 | 0.00 0.01 -0.01 | 0.01 0.00", "Si6 | 1.40 4.44 1.11 | 0.01 0.01 0.00 | 0.02 0.00", "Si7 | 4.55 -1.00 1.12 | 0.01 0.01 0.00 | 0.02 0.00"]}, "curves_in_HSE06": {"columns": "x | Q in u½Å | the cell's energy in eV above its own minimum, of Si_C–O_i(+3) | of Si_C–O_i(+2). Brackets mark a point that the curve leaves out, as one charge's electrons are changing their state there or before it, and a dash one that wasn't obtained.", "points": ["-2.67 | -3.69 | 2.529 | (4.742)", "-1.87 | -2.59 | 1.364 | 3.247", "-1.20 | -1.66 | 0.590 | 2.053", "-0.58 | -0.81 | 0.142 | 1.109", "0.00 | 0.00 | 0.000 | 0.452", "0.25 | 0.35 | 0.026 | 0.255", "0.50 | 0.69 | 0.102 | 0.114", "0.75 | 1.04 | 0.228 | 0.028", "1.00 | 1.38 | 0.399 | 0.000", "1.55 | 2.15 | (0.919) | 0.138", "2.16 | 2.99 | (1.566) | 0.591", "2.80 | 3.87 | – | 1.387", "3.50 | 4.84 | – | 2.586"]}, "host_crystal": {"primitive_cell_Å": ["3.0779 0.0000 0.0000", "-1.5390 2.6655 0.0000", "0.0000 0.0000 10.0772"], "supercell_matrix": [[0, 4, 0], [2, -1, -1], [-5, -2, 0]], "nearest_image_Å": 12.3, "means_over_directions_in_r²SCAN": {"optical_permittivity": 6.64, "static_permittivity": 10.0, "mean_longitudinal_optical_phonon_meV": 121}, "masses_of_one_band_and_valley_in_HSE06": {"electron": {"density_of_states": 0.35, "harmonic_mean": 0.34}, "hole": {"density_of_states": 1.6, "harmonic_mean": 0.68}}}, "notes_on_the_results": {"notes_with_values_in_HSE06_unless_they_name_another_method": ["Si_C–O_i(+3) is never the lowest charge (a negative U), by at least 0.18 eV: +4 and +2 are equal at 0.26 eV from the valence band's edge, though their lowest states and its own aren't all on one kind of site.", "When the lowest Si_C–O_i(+2) was given a hole, it relaxed to a state 0.06 eV above the lowest Si_C–O_i(+3), which lies on the quasi-cubic site of C.", "In r²SCAN the level lies outside the gap, so one of the two charges would give up its carrier to a band."]}, "run_times": ["HSE06 relaxation and search for lower electronic states in our DFT code, 4 runs (161 atoms): 27 to 34 s each on one H100.", "HSE06 in our DFT code: both charges' relaxations, the points of both curves, and the searches for lower electronic states (161 atoms): 212 s on one H100.", "HSE06 relaxation of the perfect supercell, and band edges in the primitive cell, in our DFT code (160 atoms): 17 s on one H200.", "HSE06 electron–phonon couplings with the band edges in our DFT code (161 atoms): 170 s on one H100.", "DD-r²SCAN in our DFT code: both charges' relaxations, the points of both curves, and the searches for lower electronic states (161 atoms): 293 s on one H100.", "DD-r²SCAN relaxation of the perfect supercell, and band edges in the primitive cell, in our DFT code (160 atoms): 22 s on one H200.", "HISS in our DFT code: both charges' relaxations, the points of both curves, and the searches for lower electronic states (161 atoms): 390 s on one H100.", "HISS relaxation of the perfect supercell, and band edges in the primitive cell, in our DFT code (160 atoms): 24 s on one H200.", "r²SCAN in our DFT code: both charges' relaxations, the points of both curves, and the searches for lower electronic states (161 atoms): 1,311 s on 32 vCPUs (AMD EPYC 9755).", "r²SCAN relaxation of the perfect supercell, and band edges in the primitive cell, in our DFT code (160 atoms): 27 s on 32 vCPUs (AMD EPYC)."]}